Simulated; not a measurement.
{"material": "amorphous SiO₂/largely crystalline HfO₂ with an oxide layer of 75% Dy and 25% Sm", "family": "dipole layers between amorphous silica and largely crystalline hafnia", "design": {"dopant": "Dy", "codopant": "Sm", "share": 25}, "added_cations_1e14_per_cm2": {"Dy": 5.44, "Sm": 1.81}, "method": "Learned potentials made this structure. NEP89 quenched the two films, and PET-MAD relaxed them, and then, with every mass set to 25 u, melted the middle of the stack at 5000 K, held it at 3200 K for 4.5 ps, cooled it to 1400 K in 9 ps and then to 100 K, and relaxed it. r²SCAN in our DFT code at 500 eV (PAW, Γ point, dipole correction) then relaxed it for up to 12 steps, towards 0.12 eV/Å. Atoms tagged 0 stayed where the potentials put them, and those tagged 2 moved as one body. The undoped stacks' and crystalline oxides' values were calculated beforehand in our DFT code, with the same PAW files. A threshold shift is the vacuum step of a blank, which is the same stack with a layer of HfO₂, less this stack's. The learned potential is poor for open 4f shells, so it melted Y in place of Dy, and only the DFT relaxation tells the two apart. There Dy is trivalent, with its 4f electrons held in the core, so their levels are left out of the gap. The learned potential is poor for open 4f shells, so it melted Y in place of Sm, and only the DFT relaxation tells the two apart. There Sm is trivalent, with its 4f electrons held in the core, so their levels are left out of the gap.", "check_against_measurements": "This method missed its check: for six elements, differences between mean shifts were 0.32 V off, where 0.25 was allowed and predicting no change gives 0.44. That supports a large change's direction, and not its size. The other quantities are unchecked. Measured with Dy alone, in other stacks: about −0.25 V from a 1 nm cap, of which an unknown share reached the interface (Van Elshocht et al., Journal of Vacuum Science and Technology B 27, 209, 2009). No measured shift was compared for Sm.", "limits": "There is no silicon channel, gate metal or fixed charge, and the layer was put at the interface by hand. The potentials have no explicit long-range electrostatics. PET-MAD's energies favour large dipoles more than r²SCAN's do, so it probably exaggerates differences between layers. The slab's free faces can set its gap. The melt's height is fixed by an assumed volume for each oxide, which the added thickness mostly repeats.", "note": "This is one small glass. Its step scatters from glass to glass by 0.6 to 1.2 V, depending on the layer, so only the mean of many is a prediction. A state's shares are as our DFT code divides it among the atoms, and another division would give other shares.", "caution": "Some of these results are doubtful; see the notes after them.", "zero_of_the_shifts": "The blank only adds HfO₂ to HfO₂, which should shift nothing, yet its vacuum step lies 0.26 ± 0.05 V from that of the stack with no layer, for an unknown cause. So the zero of these shifts is unsure by about that much, and those from the blank were mostly more negative than the measured ones.", "threshold_shift_of_all_cells_V": {"mean": -0.396, "standard_error": 0.062, "cells": 128, "mean_from_the_stack_with_no_layer": -0.131}, "r2SCAN": {"vacuum_step_hafnia_less_silica_eV": -1.812, "slab_gap_eV": 4.467, "highest_filled_state_shares": {"O": 0.94, "Si": 0.04, "Hf": 0.0, "Dy": 0.02, "Sm": 0.0}, "lowest_empty_state_shares": {"O": 0.55, "Si": 0.04, "Hf": 0.3, "Dy": 0.07, "Sm": 0.04}, "threshold_shift_V": -0.132, "largest_force_left_eV_per_angstrom": 0.057, "dopants": {"Dy": {"effective_coordination_number": 5.3, "oxygen_bond_angstrom": 2.253, "share_of_its_oxygens_on_Si": 0.44, "share_of_its_oxygens_on_Hf": 0.56}, "Sm": {"effective_coordination_number": 4.62, "oxygen_bond_angstrom": 2.303, "share_of_its_oxygens_on_Si": 0.5, "share_of_its_oxygens_on_Hf": 0.5}}, "Si_O_Si_bridges": 42, "oxygens_on_one_Si": 12, "O_O_bonds": 0}, "structure_from_the_learned_potentials": {"cell_angstrom": [10.5, 10.5, 29.0], "elements": "O O O O O Si Si O Si Si Si Si O O O O O O Si O O O Si O Si Si O Si Si O O O O O O Si O O O O Si O O O O Si Si Si O O O Si Si Si O O O O O O O Si O O O Si O O Si Si O O Hf Hf O Hf Hf O Hf O O O O O Hf O O O O Hf O O Hf Hf Hf Hf Hf O Hf O O Hf Hf O O O O O O O O Hf O O Hf O Hf O O O O O Hf O O Hf O O O O O Hf O O O O Hf O Hf O O O Hf O Dy Sm O O O Dy O O Dy Dy O O Sm Dy Dy O O O O O", "tags": "11100010101011010011110001001100010111001110101101010011110111000111000021212112221112111112212111112221211122222222222121111112212221112112122211111111111111111111", "positions_angstrom": [[7.194, 0.687, 9.663], [1.611, 8.171, 10.169], [0.162, 8.718, 12.364], [3.056, 2.138, 5.148], [9.836, 2.84, 7.441], [6.588, 8.017, 8.398], [9.998, 6.169, 15.041], [6.633, 6.939, 7.193], [2.976, 8.181, 9.301], [5.746, 5.693, 6.705], [7.159, 4.483, 11.168], [9.728, 3.36, 5.886], [9.236, 9.933, 10.459], [4.56, 3.248, 12.986], [7.892, 8.933, 8.243], [2.774, 2.159, 11.446], [4.562, 0.267, 6.315], [6.863, 2.815, 7.381], [5.448, 6.978, 10.965], [0.227, 3.093, 11.635], [7.168, 2.751, 11.508], [6.58, 7.481, 9.919], [1.737, 2.535, 5.982], [1.404, 1.349, 7.058], [3.181, 6.99, 6.561], [0.84, 7.498, 11.458], [0.522, 5.616, 8.39], [4.098, 9.515, 7.182], [10.091, 10.149, 11.83], [3.651, 0.875, 13.79], [2.936, 9.624, 8.334], [5.341, 8.984, 8.071], [10.031, 4.957, 6.012], [0.959, 0.438, 11.475], [1.696, 6.51, 6.16], [1.213, 1.955, 11.021], [4.088, 7.71, 10.438], [3.562, 7.501, 14.342], [3.284, 7.019, 8.196], [5.412, 4.876, 8.067], [4.001, 1.776, 12.474], [0.711, 1.999, 9.448], [5.736, 5.365, 11.149], [1.871, 3.975, 6.75], [8.104, 4.804, 12.424], [6.883, 3.196, 5.786], [2.29, 6.468, 13.989], [4.4, 4.287, 14.215], [3.531, 8.483, 6.059], [2.902, 4.962, 14.186], [0.426, 2.668, 5.026], [5.182, 7.161, 14.0], [5.512, 3.273, 8.181], [0.095, 1.511, 8.013], [10.264, 6.434, 11.06], [10.191, 4.691, 14.347], [1.934, 6.786, 12.464], [1.065, 6.774, 15.013], [6.562, 4.777, 5.656], [5.207, 1.036, 11.614], [9.462, 0.482, 13.08], [8.429, 10.234, 9.071], [9.449, 0.382, 7.916], [4.343, 6.039, 5.981], [8.344, 2.953, 5.178], [6.301, 1.694, 10.593], [5.445, 2.698, 9.662], [5.578, 7.563, 12.496], [0.892, 5.282, 6.852], [4.426, 1.811, 5.939], [4.299, 2.592, 7.362], [5.72, 2.302, 5.091], [7.287, 1.757, 23.544], [0.225, 2.638, 19.79], [2.034, 0.614, 23.964], [0.352, 7.846, 19.866], [3.786, 1.764, 23.544], [5.54, 9.43, 20.268], [10.245, 3.553, 16.172], [2.031, 5.867, 23.971], [0.284, 3.017, 21.965], [9.034, 8.307, 23.913], [3.965, 4.053, 18.383], [9.812, 3.562, 18.139], [3.726, 2.677, 19.863], [5.539, 0.613, 23.967], [5.588, 6.878, 20.11], [1.647, 4.094, 16.922], [2.006, 1.544, 20.077], [7.316, 2.756, 19.847], [9.038, 1.628, 20.092], [0.282, 5.542, 22.157], [3.782, 7.017, 23.541], [2.025, 0.014, 18.555], [9.035, 9.675, 22.435], [8.946, 5.411, 18.563], [7.304, 8.066, 19.854], [5.622, 4.18, 20.34], [2.236, 5.358, 18.52], [8.975, 6.882, 19.989], [9.032, 5.865, 23.974], [0.283, 1.76, 23.544], [5.535, 9.678, 22.438], [5.493, 1.633, 19.981], [5.534, 5.869, 23.971], [2.133, 9.367, 20.282], [9.464, 5.56, 16.494], [2.18, 6.851, 20.05], [7.286, 0.292, 22.146], [5.533, 3.056, 23.918], [9.035, 3.052, 23.927], [2.033, 9.681, 22.435], [2.031, 8.308, 23.907], [0.283, 8.268, 21.954], [7.285, 7.014, 23.543], [0.283, 0.295, 22.149], [9.034, 4.424, 22.452], [7.293, 3.015, 21.965], [5.53, 8.31, 23.913], [0.447, 9.134, 18.35], [3.785, 8.269, 21.955], [0.489, 1.322, 18.107], [5.542, 5.415, 18.727], [5.84, 8.192, 15.056], [1.945, 4.105, 20.113], [5.506, 0.164, 18.519], [8.999, 7.361, 14.734], [7.289, 8.264, 21.957], [3.783, 5.542, 22.158], [2.198, 10.486, 16.237], [3.787, 0.295, 22.151], [5.534, 4.43, 22.449], [2.036, 3.055, 23.919], [9.02, 9.972, 16.241], [8.898, 4.218, 20.302], [5.48, 0.523, 16.393], [0.282, 7.016, 23.541], [0.358, 6.185, 18.539], [3.838, 8.022, 19.814], [9.033, 0.609, 23.965], [8.988, 9.346, 20.283], [7.286, 5.541, 22.157], [2.031, 4.428, 22.448], [3.786, 3.017, 21.962], [10.016, 4.692, 9.952], [0.138, 0.006, 15.037], [3.864, 9.346, 18.225], [8.472, 2.752, 15.359], [7.233, 1.429, 18.196], [6.626, 2.499, 16.405], [7.117, 9.282, 18.21], [0.73, 2.097, 15.186], [9.105, 0.077, 18.432], [2.764, 2.312, 16.245], [7.05, 4.048, 18.136], [4.656, 3.407, 15.56], [7.706, 8.224, 16.226], [9.092, 3.058, 13.149], [4.076, 9.814, 15.33], [3.892, 6.564, 18.189], [3.642, 1.425, 18.155], [5.418, 5.57, 14.254], [7.248, 6.646, 18.063], [7.896, 4.566, 9.758]]}, "structure_after_r2SCAN": {"cell_angstrom": [10.5, 10.5, 29.0], "elements": "O O O O O Si Si O Si Si Si Si O O O O O O Si O O O Si O Si Si O Si Si O O O O O O Si O O O O Si O O O O Si Si Si O O O Si Si Si O O O O O O O Si O O O Si O O Si Si O O Hf Hf O Hf Hf O Hf O O O O O Hf O O O O Hf O O Hf Hf Hf Hf Hf O Hf O O Hf Hf O O O O O O O O Hf O O Hf O Hf O O O O O Hf O O Hf O O O O O Hf O O O O Hf O Hf O O O Hf O Dy Sm O O O Dy O O Dy Dy O O Sm Dy Dy O O O O O", "tags": "11100010101011010011110001001100010111001110101101010011110111000111000021212112221112111112212111112221211122222222222121111112212221112112122211111111111111111111", "positions_angstrom": [[7.212, 0.651, 9.688], [1.6, 8.254, 10.161], [0.203, 8.888, 12.367], [3.056, 2.138, 5.148], [9.836, 2.84, 7.441], [6.588, 8.017, 8.398], [9.96, 6.18, 14.785], [6.633, 6.939, 7.193], [2.959, 8.191, 9.286], [5.746, 5.693, 6.705], [7.115, 4.464, 11.05], [9.728, 3.36, 5.886], [9.34, 9.894, 10.335], [4.628, 3.24, 12.84], [7.892, 8.933, 8.243], [2.792, 2.227, 11.34], [4.562, 0.267, 6.315], [6.863, 2.815, 7.381], [5.425, 6.946, 10.897], [0.249, 3.258, 11.489], [7.14, 2.743, 11.461], [6.579, 7.463, 9.9], [1.737, 2.535, 5.982], [1.404, 1.349, 7.058], [3.181, 6.99, 6.561], [0.717, 7.631, 11.393], [0.522, 5.616, 8.39], [4.098, 9.515, 7.182], [10.045, 10.254, 11.727], [3.509, 0.982, 13.732], [2.936, 9.624, 8.334], [5.341, 8.984, 8.071], [10.031, 4.957, 6.012], [0.902, 0.621, 11.607], [1.696, 6.51, 6.16], [1.218, 2.064, 10.973], [4.059, 7.691, 10.423], [3.459, 7.439, 14.096], [3.284, 7.019, 8.196], [5.412, 4.876, 8.067], [3.973, 1.789, 12.392], [0.734, 1.908, 9.432], [5.686, 5.33, 11.075], [1.871, 3.975, 6.75], [8.153, 4.825, 12.216], [6.883, 3.196, 5.786], [2.199, 6.381, 13.82], [4.364, 4.268, 14.053], [3.531, 8.483, 6.059], [2.86, 4.896, 13.92], [0.426, 2.668, 5.026], [5.087, 7.128, 13.858], [5.512, 3.273, 8.181], [0.095, 1.511, 8.013], [10.0, 6.783, 10.902], [10.155, 4.693, 14.117], [1.691, 6.706, 12.341], [1.072, 6.659, 14.95], [6.562, 4.777, 5.656], [5.176, 0.987, 11.582], [9.187, 0.542, 12.839], [8.436, 10.231, 9.032], [9.449, 0.382, 7.916], [4.343, 6.039, 5.981], [8.344, 2.953, 5.178], [6.28, 1.655, 10.575], [5.432, 2.665, 9.649], [5.597, 7.547, 12.406], [0.892, 5.282, 6.852], [4.426, 1.811, 5.939], [4.299, 2.592, 7.362], [5.72, 2.302, 5.091], [7.023, 1.621, 23.16], [-0.027, 2.521, 19.423], [1.77, 0.478, 23.579], [0.115, 7.72, 19.477], [3.522, 1.628, 23.159], [5.253, 9.308, 19.888], [10.132, 3.466, 15.825], [1.767, 5.731, 23.587], [0.02, 2.881, 21.581], [8.77, 8.171, 23.528], [3.706, 3.95, 18.086], [9.637, 3.503, 17.767], [3.434, 2.539, 19.494], [5.275, 0.478, 23.582], [5.3, 6.757, 19.747], [1.502, 3.97, 16.538], [1.727, 1.404, 19.726], [7.055, 2.646, 19.488], [8.784, 1.53, 19.735], [0.018, 5.407, 21.772], [3.518, 6.881, 23.157], [1.747, -0.083, 18.161], [8.771, 9.539, 22.05], [8.709, 5.299, 18.219], [7.042, 7.925, 19.496], [5.404, 4.066, 19.973], [2.007, 5.24, 18.144], [8.745, 6.764, 19.626], [8.768, 5.729, 23.59], [0.02, 1.624, 23.16], [5.272, 9.542, 22.054], [5.223, 1.524, 19.612], [5.27, 5.734, 23.586], [1.894, 9.241, 19.866], [9.127, 5.678, 16.134], [1.949, 6.728, 19.663], [7.023, 0.156, 21.762], [5.27, 2.92, 23.534], [8.771, 2.916, 23.542], [1.769, 9.545, 22.051], [1.767, 8.172, 23.523], [0.019, 8.133, 21.57], [7.021, 6.878, 23.159], [0.019, 0.16, 21.764], [8.77, 4.288, 22.067], [7.03, 2.879, 21.581], [5.266, 8.174, 23.529], [0.177, 8.995, 17.943], [3.521, 8.133, 21.571], [0.204, 1.2, 17.753], [5.286, 5.287, 18.372], [5.682, 8.143, 14.944], [1.668, 3.977, 19.74], [5.285, 0.065, 18.171], [9.193, 7.503, 14.343], [7.025, 8.128, 21.572], [3.519, 5.406, 21.774], [1.957, 10.384, 15.937], [3.524, 0.159, 21.766], [5.27, 4.294, 22.064], [1.772, 2.919, 23.534], [8.714, 9.914, 15.947], [8.638, 4.099, 19.927], [5.237, 0.505, 16.096], [0.018, 6.88, 23.156], [0.124, 6.065, 18.167], [3.587, 7.912, 19.398], [8.769, 0.473, 23.58], [8.73, 9.213, 19.916], [7.022, 5.405, 21.773], [1.767, 4.292, 22.063], [3.522, 2.881, 21.577], [9.904, 4.904, 9.999], [-0.071, -0.272, 14.733], [3.658, 9.224, 17.745], [8.321, 2.76, 15.044], [7.002, 1.309, 17.868], [6.485, 2.4, 16.067], [6.871, 9.158, 17.878], [0.523, 1.992, 14.841], [8.838, -0.031, 18.108], [2.621, 2.156, 15.798], [6.818, 3.921, 17.766], [4.535, 3.396, 15.399], [7.667, 7.952, 15.95], [9.036, 2.978, 12.933], [3.88, 9.656, 15.238], [3.649, 6.452, 17.782], [3.349, 1.313, 17.797], [5.37, 5.553, 14.137], [6.988, 6.502, 17.789], [7.824, 4.529, 9.627]]}, "notes_on_the_results": {"known_limit": "Where our DFT code holds a lanthanide's 4f shell in the core, it uses pslibrary's PAW files with an added f projector. That projector was set by agreement with VASP, so a repeat in VASP isn't wholly independent. "}, "run_times": ["melt and quench of 2 cells with the learned potential PET-MAD, 64 runs (164 atoms): 2,102 to 5,793 s each on 4 vCPUs (AMD EPYC, Intel Xeon).", "r²SCAN relaxation in our DFT code, 128 runs (164 atoms): 162 to 1,256 s each on 16 vCPUs (AMD EPYC, Intel Xeon).", "HSE06 single point in our DFT code, 4 runs (164 atoms): 432 to 1,277 s each on 16 vCPUs (AMD EPYC, Intel Xeon)."]}